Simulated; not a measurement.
{"material": "amorphous SiO₂/largely crystalline HfO₂ with an oxide layer of 75% Gd and 25% Dy", "family": "dipole layers between amorphous silica and largely crystalline hafnia", "design": {"dopant": "Dy", "codopant": "Gd", "share": 75}, "added_cations_1e14_per_cm2": {"Dy": 1.81, "Gd": 5.44}, "method": "Learned potentials made this structure. NEP89 quenched the two films, and PET-MAD relaxed them, and then, with every mass set to 25 u, melted the middle of the stack at 5000 K, held it at 3200 K for 4.5 ps, cooled it to 1400 K in 9 ps and then to 100 K, and relaxed it. r²SCAN in VASP at 420 eV (PAW, Γ point, dipole correction) then relaxed it for up to 12 steps, towards 0.12 eV/Å. Atoms tagged 0 stayed where the potentials put them, and those tagged 2 moved as one body. A threshold shift is the vacuum step of a blank, which is the same stack with a layer of HfO₂, less this stack's. The learned potential is poor for open 4f shells, so it melted Y in place of Dy, and only the DFT relaxation tells the two apart. There Dy is trivalent, with its 4f electrons held in the core, so their levels are left out of the gap. The learned potential is poor for open 4f shells, so it melted Y in place of Gd, and only the DFT relaxation tells the two apart. There Gd is trivalent, with its 4f electrons held in the core, so their levels are left out of the gap. Our DFT code has no PAW file of Eu, Gd or Yb with 4f in the core, so VASP calculated these cells. The undoped ones are our DFT code's.", "check_against_measurements": "This method missed its check: for six elements, differences between mean shifts were 0.32 V off, where 0.25 was allowed and predicting no change gives 0.44. That supports a large change's direction, and not its size. The other quantities are unchecked. Measured with Dy alone, in other stacks: about −0.25 V from a 1 nm cap, of which an unknown share reached the interface (Van Elshocht et al., Journal of Vacuum Science and Technology B 27, 209, 2009). Measured with Gd alone, in other stacks: about −0.35 V from a cap of unknown dose, though +0.11 V without the gate's silicon overlayer (Caraveo-Frescas et al., Applied Physics Letters, 2012).", "limits": "There is no silicon channel, gate metal or fixed charge, and the layer was put at the interface by hand. The potentials have no explicit long-range electrostatics. PET-MAD's energies favour large dipoles more than r²SCAN's do, so it probably exaggerates differences between layers. The slab's free faces can set its gap. The melt's height is fixed by an assumed volume for each oxide, which the added thickness mostly repeats.", "note": "This is one small glass. Its step scatters from glass to glass by 0.6 to 1.2 V, depending on the layer, so only the mean of many is a prediction. A state's shares are of its weight inside VASP's PAW spheres, and another division would give other shares.", "caution": "Some of these results are doubtful; see the notes after them.", "zero_of_the_shifts": "The blank only adds HfO₂ to HfO₂, which should shift nothing, yet its vacuum step lies 0.26 ± 0.05 V from that of the stack with no layer, for an unknown cause. So the zero of these shifts is unsure by about that much, and those from the blank were mostly more negative than the measured ones.", "threshold_shift_of_all_cells_V": {"mean": -0.475, "standard_error": 0.069, "cells": 128, "mean_from_the_stack_with_no_layer": -0.21}, "r2SCAN": {"vacuum_step_hafnia_less_silica_eV": -0.705, "slab_gap_eV": 4.32, "highest_filled_state_shares": {"O": 0.9, "Si": 0.0, "Hf": 0.05, "Dy": 0.01, "Gd": 0.04}, "lowest_empty_state_shares": {"O": 0.14, "Si": 0.0, "Hf": 0.86, "Dy": 0.0, "Gd": 0.0}, "threshold_shift_V": -0.322, "largest_force_left_eV_per_angstrom": 0.146, "dopants": {"Dy": {"effective_coordination_number": 4.69, "oxygen_bond_angstrom": 2.266, "share_of_its_oxygens_on_Si": 0.7, "share_of_its_oxygens_on_Hf": 0.2}, "Gd": {"effective_coordination_number": 5.63, "oxygen_bond_angstrom": 2.294, "share_of_its_oxygens_on_Si": 0.41, "share_of_its_oxygens_on_Hf": 0.56}}, "Si_O_Si_bridges": 42, "oxygens_on_one_Si": 12, "O_O_bonds": 0}, "structure_from_the_learned_potentials": {"cell_angstrom": [10.5, 10.5, 29.0], "elements": "O Si O Si O O O O O O Si O Si O O O O Si O Si O O O Si O O Si O O O O Si Si Si O O Si O Si O O O O O O O Si Si Si O Si O Si Si O Si O O O O Si O Si Si O O O O O O Si O O Hf O O O O O O O Hf O O Hf O O Hf Hf Hf Hf O O O O O Hf O O O O O Hf O Hf Hf Hf O Hf O Hf Hf O O O Hf O Hf Hf O O O O Hf O O O O O O Hf O O Hf O O Hf O O Hf Hf O O O O Dy O O Gd O O Gd O Dy O O O O Gd Gd O Gd Gd O", "tags": "10001100010110110101101110011001111100011100111000100111100001000000010011211212221112221112221121211221212112211211211221221222211222112112221111111111111111111111", "positions_angstrom": [[1.702, 2.912, 10.446], [8.499, 0.38, 6.51], [6.005, 5.307, 8.103], [9.253, 5.872, 7.045], [4.699, 9.944, 16.167], [6.988, 3.668, 9.956], [2.183, 1.842, 8.291], [8.112, 10.235, 7.954], [0.698, 2.908, 6.371], [4.185, 1.896, 14.855], [9.8, 2.844, 7.218], [8.034, 7.317, 10.828], [1.036, 1.821, 9.415], [5.594, 0.103, 7.484], [2.183, 5.25, 11.205], [8.721, 2.226, 11.405], [1.512, 9.627, 7.96], [7.065, 9.592, 13.96], [10.091, 1.973, 8.554], [9.416, 7.226, 9.858], [4.292, 4.012, 9.885], [7.318, 10.379, 5.498], [6.841, 1.107, 9.701], [3.005, 3.828, 10.947], [6.128, 2.233, 11.975], [7.854, 5.862, 6.213], [1.434, 7.113, 6.196], [1.1, 9.381, 12.146], [2.42, 8.588, 9.958], [1.994, 0.681, 5.931], [9.397, 4.352, 7.584], [1.06, 9.381, 10.576], [9.305, 2.949, 12.765], [0.686, 5.524, 11.744], [8.693, 6.671, 14.846], [5.58, 7.645, 11.853], [5.011, 2.874, 6.296], [5.503, 6.865, 5.995], [4.252, 7.87, 6.003], [6.42, 9.112, 9.721], [5.893, 0.208, 13.945], [0.923, 0.443, 10.195], [9.069, 6.907, 8.309], [4.816, 9.271, 5.287], [10.242, 8.587, 9.995], [3.793, 7.147, 14.004], [5.304, 7.156, 13.41], [2.5, 8.381, 8.352], [2.096, 2.129, 6.687], [8.59, 2.023, 6.488], [4.517, 0.277, 14.81], [5.71, 4.23, 5.714], [5.738, 3.947, 8.979], [6.831, 8.446, 11.148], [8.055, 3.762, 13.444], [7.188, 2.247, 10.8], [10.185, 5.959, 10.503], [1.685, 7.072, 7.816], [0.053, 6.23, 6.078], [9.991, 10.393, 6.204], [1.025, 9.971, 6.43], [3.487, 3.351, 12.423], [6.66, 10.376, 8.666], [6.28, 5.552, 6.502], [3.852, 8.416, 7.47], [5.303, 1.534, 5.414], [3.381, 3.003, 6.261], [5.571, 2.79, 7.84], [1.128, 8.597, 5.601], [0.482, 6.602, 12.912], [5.718, 0.02, 5.861], [2.946, 6.941, 5.51], [1.234, 5.44, 20.17], [8.163, 9.083, 18.338], [6.437, 9.208, 21.893], [6.492, 5.341, 18.151], [4.696, 7.875, 19.69], [6.434, 3.962, 21.894], [8.306, 4.779, 16.468], [8.187, 3.636, 23.705], [8.187, 8.887, 23.706], [4.684, 5.076, 22.188], [9.615, 2.516, 17.662], [1.074, 0.065, 20.081], [9.933, 1.284, 19.467], [9.935, 9.21, 21.89], [1.193, 1.193, 23.653], [8.185, 10.324, 22.18], [1.233, 3.508, 17.622], [2.741, 1.167, 19.552], [8.197, 3.978, 18.382], [9.938, 1.235, 21.698], [4.687, 1.193, 23.652], [2.933, 3.963, 21.895], [9.779, 10.337, 17.853], [1.104, 7.431, 15.815], [4.687, 10.323, 22.18], [4.703, 0.341, 19.935], [1.184, 3.633, 23.713], [8.17, 7.796, 19.838], [6.293, 8.132, 14.354], [6.436, 6.486, 21.703], [2.935, 7.739, 23.284], [8.248, 5.263, 20.013], [2.935, 2.486, 23.28], [4.691, 4.159, 18.107], [9.936, 2.489, 23.281], [3.35, 2.653, 18.282], [10.008, 6.063, 16.259], [1.181, 8.886, 23.707], [1.186, 5.074, 22.187], [10.06, 6.54, 19.591], [6.565, 10.381, 18.124], [2.938, 1.24, 21.692], [8.243, 10.449, 20.011], [2.872, 6.629, 19.491], [4.681, 3.634, 23.708], [6.392, 6.728, 19.602], [4.677, 9.285, 18.05], [9.939, 3.958, 21.894], [8.179, 1.196, 23.65], [2.755, 5.139, 18.014], [1.192, 6.446, 23.656], [1.184, 10.326, 22.179], [1.187, 7.768, 19.256], [2.94, 6.489, 21.7], [2.934, 9.214, 21.898], [9.935, 6.485, 21.703], [8.188, 6.445, 23.658], [8.285, 2.471, 19.833], [6.598, 1.257, 19.581], [6.434, 1.236, 21.694], [4.687, 8.883, 23.706], [6.437, 7.737, 23.285], [0.857, 10.177, 15.273], [6.252, 2.823, 18.35], [9.936, 7.742, 23.282], [4.648, 5.246, 19.935], [2.874, 10.252, 18.156], [6.434, 2.488, 23.278], [8.188, 5.075, 22.185], [4.686, 6.443, 23.662], [1.078, 2.49, 19.412], [4.818, 4.889, 16.184], [7.462, 9.358, 12.35], [1.942, 1.526, 14.268], [10.168, 2.004, 13.752], [3.347, 7.685, 17.524], [2.912, 6.113, 15.984], [9.537, 7.567, 17.642], [1.312, 2.127, 16.224], [1.708, 8.516, 13.906], [3.228, 10.211, 13.987], [8.508, 5.858, 12.951], [10.282, 4.239, 12.32], [6.071, 5.707, 13.619], [1.07, 4.807, 15.941], [8.222, 10.031, 14.958], [6.724, 6.224, 16.062], [5.387, 3.315, 13.545], [10.164, 5.039, 18.177], [9.708, 0.99, 15.815], [1.18, 9.03, 17.393], [6.528, 7.884, 17.706]]}, "structure_after_r2SCAN": {"cell_angstrom": [10.5, 10.5, 29.0], "elements": "O Si O Si O O O O O O Si O Si O O O O Si O Si O O O Si O O Si O O O O Si Si Si O O Si O Si O O O O O O O Si Si Si O Si O Si Si O Si O O O O Si O Si Si O O O O O O Si O O Hf O O O O O O O Hf O O Hf O O Hf Hf Hf Hf O O O O O Hf O O O O O Hf O Hf Hf Hf O Hf O Hf Hf O O O Hf O Hf Hf O O O O Hf O O O O O O Hf O O Hf O O Hf O O Hf Hf O O O O Dy O O Gd O O Gd O Dy O O O O Gd Gd O Gd Gd O", "tags": "10001100010110110101101110011001111100011100111000100111100001000000010011211212221112221112221121211221212112211211211221221222211222112112221111111111111111111111", "positions_angstrom": [[1.718, 2.852, 10.449], [8.499, 0.38, 6.51], [6.005, 5.307, 8.103], [9.253, 5.872, 7.045], [4.758, 9.556, 15.84], [7.009, 3.66, 9.933], [2.183, 1.842, 8.291], [8.112, 10.235, 7.954], [0.698, 2.908, 6.371], [4.248, 1.614, 14.738], [9.8, 2.844, 7.218], [8.073, 7.195, 10.735], [1.026, 1.805, 9.401], [5.594, 0.103, 7.484], [2.281, 5.177, 11.144], [8.787, 2.157, 11.243], [1.512, 9.627, 7.96], [7.209, 9.408, 13.79], [10.091, 1.973, 8.554], [9.478, 7.174, 9.831], [4.323, 3.955, 9.892], [7.318, 10.379, 5.498], [6.799, 1.089, 9.694], [3.044, 3.73, 10.938], [6.198, 2.198, 11.96], [7.854, 5.862, 6.213], [1.434, 7.113, 6.196], [1.076, 9.503, 12.144], [2.411, 8.585, 9.964], [1.994, 0.681, 5.931], [9.397, 4.352, 7.584], [1.05, 9.387, 10.577], [9.433, 2.828, 12.6], [0.766, 5.44, 11.626], [8.789, 6.473, 14.543], [5.615, 7.545, 11.622], [5.011, 2.874, 6.296], [5.503, 6.865, 5.995], [4.252, 7.87, 6.003], [6.456, 9.045, 9.61], [6.11, 0.092, 13.866], [0.899, 0.417, 10.131], [9.069, 6.907, 8.309], [4.816, 9.271, 5.287], [10.255, 8.549, 10.024], [3.916, 6.931, 13.738], [5.412, 7.001, 13.153], [2.5, 8.381, 8.352], [2.096, 2.129, 6.687], [8.59, 2.023, 6.488], [4.647, 0.025, 14.574], [5.71, 4.23, 5.714], [5.738, 3.947, 8.979], [6.89, 8.352, 11.0], [8.213, 3.615, 13.338], [7.218, 2.225, 10.76], [10.274, 5.884, 10.381], [1.685, 7.072, 7.816], [0.053, 6.23, 6.078], [9.991, 10.393, 6.204], [1.025, 9.971, 6.43], [3.477, 3.182, 12.406], [6.66, 10.376, 8.666], [6.28, 5.552, 6.502], [3.852, 8.416, 7.47], [5.303, 1.534, 5.414], [3.381, 3.003, 6.261], [5.571, 2.79, 7.84], [1.128, 8.597, 5.601], [0.585, 6.546, 12.754], [5.718, 0.02, 5.861], [2.946, 6.941, 5.51], [1.369, 5.104, 19.747], [8.291, 8.81, 17.966], [6.574, 8.896, 21.466], [6.592, 5.046, 17.778], [4.842, 7.565, 19.347], [6.571, 3.649, 21.467], [8.443, 4.536, 16.134], [8.324, 3.323, 23.278], [8.323, 8.575, 23.279], [4.821, 4.764, 21.76], [9.766, 2.282, 17.311], [1.202, -0.238, 19.654], [10.072, 1.014, 19.094], [10.072, 8.898, 21.462], [1.33, 0.881, 23.225], [8.322, 10.012, 21.752], [1.324, 3.274, 17.27], [2.889, 0.876, 19.164], [8.307, 3.695, 18.001], [10.075, 0.923, 21.271], [4.824, 0.881, 23.225], [3.07, 3.65, 21.468], [9.89, 10.09, 17.515], [1.219, 7.188, 15.551], [4.824, 10.011, 21.753], [4.857, 0.012, 19.548], [1.321, 3.321, 23.286], [8.291, 7.517, 19.461], [6.4, 7.959, 14.099], [6.573, 6.174, 21.276], [3.072, 7.427, 22.857], [8.378, 4.975, 19.604], [3.072, 2.174, 22.852], [4.834, 3.838, 17.715], [10.073, 2.177, 22.853], [3.577, 2.334, 17.98], [10.134, 5.83, 15.904], [1.318, 8.574, 23.28], [1.322, 4.762, 21.76], [10.199, 6.256, 19.203], [6.688, 10.092, 17.731], [3.075, 0.927, 21.265], [8.36, 10.168, 19.612], [3.02, 6.297, 19.104], [4.818, 3.321, 23.281], [6.533, 6.443, 19.218], [4.815, 8.983, 17.742], [10.076, 3.646, 21.466], [8.316, 0.884, 23.223], [2.905, 4.794, 17.619], [1.329, 6.134, 23.229], [1.321, 10.014, 21.752], [1.337, 7.441, 18.935], [3.077, 6.177, 21.273], [3.071, 8.902, 21.47], [10.072, 6.173, 21.276], [8.324, 6.133, 23.231], [8.409, 2.179, 19.435], [6.731, 0.966, 19.173], [6.571, 0.924, 21.267], [4.824, 8.571, 23.279], [6.574, 7.425, 22.857], [1.084, 9.971, 15.021], [6.419, 2.534, 17.933], [10.073, 7.429, 22.855], [4.772, 4.926, 19.536], [3.049, 9.962, 17.801], [6.571, 2.176, 22.85], [8.324, 4.763, 21.758], [4.823, 6.131, 23.235], [1.233, 2.178, 19.004], [4.969, 4.51, 15.752], [7.546, 9.267, 12.168], [2.1, 1.276, 13.912], [10.336, 1.82, 13.464], [3.502, 7.343, 17.225], [3.01, 5.82, 15.618], [9.658, 7.304, 17.312], [1.483, 1.927, 15.879], [1.88, 8.322, 13.674], [3.463, 10.009, 13.58], [8.514, 5.667, 12.679], [10.369, 4.15, 12.161], [6.199, 5.56, 13.314], [1.15, 4.559, 15.564], [8.4, 9.709, 14.791], [6.845, 5.984, 15.725], [5.399, 3.189, 13.602], [10.302, 4.79, 17.785], [9.876, 0.78, 15.497], [1.291, 8.789, 17.137], [6.656, 7.604, 17.372]]}, "notes_on_the_results": {"known_limit": "Where our DFT code holds a lanthanide's 4f shell in the core, it uses pslibrary's PAW files with an added f projector. That projector was set by agreement with VASP, so a repeat in VASP isn't wholly independent. "}, "run_times": ["melt and quench of 2 cells with the learned potential PET-MAD, 64 runs (164 atoms): 1,963 to 4,196 s each on 4 vCPUs (AMD EPYC, Intel Xeon).", "r²SCAN relaxation in VASP, 128 runs (164 atoms): 984 to 3,728 s each on 16 vCPUs (AMD EPYC, Intel Xeon).", "HSE06 single point in VASP, 4 runs (164 atoms): 1,331 to 1,927 s each on 16 vCPUs (AMD EPYC, Intel Xeon)."]}